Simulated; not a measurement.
{"formula": "Ga2Ge2O7", "space_group": "P2_1/c", "property": "elastic stiffness", "method": {"name": "r²SCAN, from the stresses under strains of about 1% with the atoms relaxed, at 0 K", "program": "dft", "known_error": "In our tests of r²SCAN on semiconductors and insulators without moments, the bulk modulus was typically 6% from the measured one (167 crystals), and the shear modulus 4%, mostly too high (57)."}, "notes": ["The constants are the independent ones, in Voigt's notation, with x along a and y in the plane of a and b.", "The first three moduli are a polycrystal's, as Hill's means of Reuss's and Voigt's bounds, and they give the sound speeds and the Debye temperature. The hydrostatic bulk modulus is a single crystal's, in the limit of zero pressure. The minimum conductivity is Cahill's estimate of what vibrations alone would carry in the same solid fully disordered, at high temperature, and isn't the crystal's.", "An elastically stable crystal can still have unstable vibrations.", "The remaining notes are on the crystal's structure and ground state.", "The gap in r²SCAN is typically 20 to 30% too narrow, by our tests."], "caution": "The crystal's structure or ground state is in some doubt; see the notes after the results.", "values": {"bulk_modulus_GPa": 118, "shear_modulus_GPa": 56.2, "young_modulus_GPa": 146, "poisson_ratio": 0.29, "elastically_stable": true, "elastic_constants_GPa": {"C11": 230, "C12": 108, "C13": 80.8, "C22": 196, "C23": 67.5, "C33": 169, "C44": 54.5, "C55": 60.9, "C66": 57.0, "C15": 28.8, "C25": 17.7, "C35": 14.9, "C46": 5.1}, "density_g_per_cm3": 5.02, "hydrostatic_bulk_modulus_GPa": 112, "bulk_modulus_bounds_GPa": [112, 123], "shear_modulus_bounds_GPa": [55.4, 57.1], "universal_anisotropy_index": 0.24, "bulk_over_shear_modulus": 2.09, "young_moduli_along_x_y_z_GPa": [153, 139, 134], "linear_compressibilities_along_x_y_z_per_TPa": [1.9, 2.9, 4.1], "longitudinal_sound_speed_km_per_s": 6.2, "transverse_sound_speed_km_per_s": 3.35, "mean_sound_speed_km_per_s": 3.74, "debye_temperature_K": 487, "minimum_lattice_thermal_conductivity_W_per_m_K": 1.4}, "structure": {"cell": {"a": 4.984, "b": 9.688, "c": 5.583, "beta": 103.08}, "sites": [["Ga", "4e", 0.3407, 0.1859, 0.6564], ["Ge", "4e", 0.1577, 0.6033, 0.323], ["O", "2a", 0, 0, 0], ["O", "4e", 0.1005, 0.2186, 0.3253], ["O", "4e", 0.3073, 0.5012, 0.1384], ["O", "4e", 0.42, 0.7096, 0.5006]], "relaxed_in": "r²SCAN", "starting_structure": "a calculated one from the Alexandria database"}, "ground_state": {"method": "r²SCAN", "program": "dft", "energy_above_hull_meV_per_atom": 56, "magnetic_order": "none"}, "notes_on_the_results": {"notes": ["The remaining notes are on the crystal's structure and ground state.", "Another structure of this formula, one built by analogy in space group C2/c, lies 20 meV per atom below the crystal."]}, "run_times": {"this_property": ["r²SCAN relaxation in a fixed cell for the elastic constants, 9 runs (22 atoms, 90 k-points): from 12 s (2 steps) to 34 s (5 steps) on 16 vCPUs (AMD EPYC), summing to 3.5 min."]}}